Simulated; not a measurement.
{"material": "amorphous SiO₂/largely crystalline HfO₂ with an oxide layer of 75% Al and 25% Zr", "family": "dipole layers between amorphous silica and largely crystalline hafnia", "design": {"dopant": "Al", "codopant": "Zr", "share": 25}, "added_cations_1e14_per_cm2": {"Al": 5.44, "Zr": 1.81}, "method": "Learned potentials made this structure. NEP89 quenched the two films, and PET-MAD relaxed them, and then, with every mass set to 25 u, melted the middle of the stack at 5000 K, held it at 3200 K for 4.5 ps, cooled it to 1400 K in 9 ps and then to 100 K, and relaxed it. r²SCAN at 500 eV (PAW, Γ point, dipole correction) then relaxed it for up to 12 steps, towards 0.12 eV/Å. Atoms tagged 0 stayed where the potentials put them, and those tagged 2 moved as one body. The undoped stacks' and crystalline oxides' values were calculated beforehand in the DFT code, with the same PAW files. A threshold shift is the vacuum step of a blank, which is the same stack with a layer of HfO₂, less this stack's.", "check_against_measurements": "This method missed its check: for six elements, differences between mean shifts were 0.32 V off, where 0.25 was allowed and predicting no change gives 0.44. That supports a large change's direction, and not its size. The other quantities are unchecked. Measured with Al alone, in other stacks: +40 mV for each 10¹⁴/cm² (Suarez-Segovia et al., IEEE Electron Device Letters), and +0.12 V for 0.56 nm of its oxide (Zheng et al., IEEE Transactions on Electron Devices, 2022). No measured shift was compared for Zr.", "limits": "There is no silicon channel, gate metal or fixed charge, and the layer was put at the interface by hand. The potentials have no explicit long-range electrostatics. PET-MAD's energies favour large dipoles more than r²SCAN's do, so it probably exaggerates differences between layers. The slab's free faces can set its gap. The melt's height is fixed by an assumed volume for each oxide, which the added thickness mostly repeats.", "note": "This is one small glass. Its step scatters from glass to glass by 0.6 to 1.2 V, depending on the layer, so only the mean of many is a prediction. A state's shares are as the DFT code divides it among the atoms, and another division would give other shares.", "zero_of_the_shifts": "The blank only adds HfO₂ to HfO₂, which should shift nothing, yet its vacuum step lies 0.26 ± 0.05 V from that of the stack with no layer, for an unknown cause. So the zero of these shifts is unsure by about that much, and those from the blank were mostly more negative than the measured ones.", "threshold_shift_of_all_cells_V": {"mean": 0.137, "standard_error": 0.077, "cells": 126, "mean_from_the_stack_with_no_layer": 0.397}, "r2SCAN": {"vacuum_step_hafnia_less_silica_eV": -0.62, "slab_gap_eV": 4.468, "highest_filled_state_shares": {"O": 0.94, "Si": 0.0, "Hf": 0.05, "Al": 0.0, "Zr": 0.0}, "lowest_empty_state_shares": {"O": 0.41, "Si": 0.0, "Hf": 0.57, "Al": 0.0, "Zr": 0.02}, "threshold_shift_V": -0.731, "largest_force_left_eV_per_angstrom": 0.224, "dopants": {"Al": {"effective_coordination_number": 4.17, "oxygen_bond_angstrom": 1.796, "share_of_its_oxygens_on_Si": 0.27, "share_of_its_oxygens_on_Hf": 0.68}, "Zr": {"effective_coordination_number": 4.49, "oxygen_bond_angstrom": 2.016, "share_of_its_oxygens_on_Si": 0.2, "share_of_its_oxygens_on_Hf": 0.7}}, "Si_O_Si_bridges": 41, "oxygens_on_one_Si": 14, "O_O_bonds": 0}, "structure_from_the_learned_potentials": {"cell_angstrom": [10.5, 10.5, 28.0], "elements": "O O O O Si O O Si O Si O Si O O O O O Si Si O O Si Si Si O Si O O O Si O O O Si Si O O O Si O Si O O Si O Si O O Si O O O O O Si O O O O O O Si O Si Si O O O Si O O Si O O Hf O O O O O Hf O Hf Hf O O O Hf Hf O Hf Hf O O Hf Hf O O O O O O O O O Hf O O Hf Hf O O O O O O O Hf O O O Hf Hf Hf O Hf Hf O O O Hf O O O Hf O O O Hf O Hf O Hf O O Al O O O O Al Al O Al O O Al Zr O Al O Zr O O O", "tags": "111010101100111010101010011111110101000001110000000000011001110011110001112212122212112122222111111122121221212212112121112111222212211221112122111111111111111111111", "positions_angstrom": [[3.093, 5.095, 11.394], [7.665, 8.241, 9.482], [0.204, 1.691, 14.454], [5.884, 2.443, 5.307], [0.123, 3.198, 13.922], [0.564, 1.267, 5.222], [5.461, 3.163, 17.562], [8.22, 1.629, 8.107], [9.014, 6.117, 9.202], [4.133, 4.986, 10.157], [4.979, 0.571, 7.073], [3.121, 4.092, 7.49], [7.709, 1.053, 13.158], [0.612, 1.746, 9.584], [1.439, 9.665, 9.83], [8.508, 2.124, 5.068], [7.584, 9.236, 11.959], [9.2, 8.319, 5.684], [1.683, 8.392, 8.846], [8.0, 7.351, 5.078], [5.564, 0.967, 9.658], [5.835, 0.018, 8.326], [8.534, 8.876, 10.704], [1.862, 1.843, 8.584], [3.276, 1.653, 5.438], [4.583, 7.625, 8.881], [8.568, 2.005, 9.637], [3.206, 4.924, 8.845], [0.402, 5.506, 11.281], [1.667, 5.032, 12.191], [7.91, 6.967, 15.153], [0.888, 7.096, 9.352], [7.012, 6.582, 7.355], [10.197, 6.553, 10.263], [3.934, 6.487, 5.977], [3.205, 8.195, 9.488], [9.583, 1.3, 7.304], [5.411, 6.386, 5.283], [4.66, 1.943, 6.257], [0.157, 7.94, 5.035], [6.974, 6.236, 5.754], [9.314, 9.607, 13.983], [3.153, 1.786, 9.517], [6.484, 6.104, 15.341], [1.915, 0.639, 7.493], [9.534, 1.0, 5.701], [1.792, 3.168, 7.622], [2.84, 7.321, 5.118], [8.152, 7.243, 8.316], [7.395, 0.229, 7.919], [2.162, 9.77, 5.232], [4.149, 7.168, 7.419], [7.429, 4.682, 5.436], [3.195, 5.057, 6.202], [1.643, 8.293, 5.615], [3.598, 8.328, 12.284], [5.032, 6.357, 9.859], [9.048, 9.944, 5.433], [7.467, 2.858, 7.349], [9.571, 7.725, 11.203], [4.924, 3.559, 10.364], [7.745, 9.989, 13.396], [4.41, 3.12, 7.346], [1.981, 0.748, 5.847], [4.504, 1.976, 10.383], [1.146, 3.577, 12.717], [5.458, 8.985, 8.684], [9.334, 10.128, 10.098], [7.337, 3.072, 5.741], [9.196, 7.953, 7.287], [1.437, 8.235, 7.212], [9.8, 1.175, 10.355], [2.229, 8.681, 17.386], [10.425, 7.1, 15.428], [2.2, 0.606, 22.537], [0.448, 7.004, 22.961], [3.996, 1.307, 11.816], [2.204, 9.852, 20.953], [7.506, 8.8, 19.324], [5.701, 9.86, 20.949], [9.2, 0.607, 22.535], [5.701, 7.333, 21.15], [9.172, 10.019, 18.726], [5.7, 0.61, 22.534], [0.538, 4.171, 15.246], [2.459, 3.789, 17.391], [5.7, 2.083, 21.143], [7.308, 2.785, 14.042], [7.452, 8.446, 21.433], [7.451, 4.564, 22.906], [5.7, 5.859, 22.538], [0.452, 3.192, 21.435], [3.952, 4.563, 22.91], [0.566, 0.587, 19.048], [9.267, 5.327, 15.676], [2.504, 4.493, 15.514], [9.404, 8.964, 16.977], [1.197, 5.958, 18.525], [9.34, 6.208, 17.465], [7.018, 1.791, 15.669], [0.451, 4.562, 22.906], [9.201, 7.328, 21.14], [0.217, 8.571, 19.252], [7.454, 7.006, 22.96], [5.738, 6.353, 16.761], [7.452, 3.196, 21.432], [2.201, 7.325, 21.147], [6.849, 9.366, 14.563], [3.95, 8.444, 21.437], [9.015, 4.864, 18.918], [7.451, 9.814, 22.908], [0.449, 9.812, 22.904], [0.328, 3.424, 19.297], [2.201, 2.075, 21.145], [4.249, 0.796, 18.865], [4.035, 8.687, 19.223], [3.949, 7.005, 22.965], [5.658, 4.849, 18.788], [9.202, 2.078, 21.145], [5.664, 3.063, 13.16], [2.371, 1.331, 17.484], [0.531, 2.186, 17.785], [3.95, 3.196, 21.435], [4.069, 7.612, 17.232], [3.954, 5.975, 18.627], [2.433, 10.187, 18.793], [2.2, 5.856, 22.538], [5.7, 4.611, 20.951], [3.95, 1.755, 22.961], [3.952, 9.814, 22.91], [3.72, 7.129, 13.864], [7.45, 1.757, 22.958], [9.198, 9.856, 20.95], [3.121, 6.336, 15.873], [5.814, 9.899, 18.894], [9.202, 4.605, 20.949], [0.451, 1.753, 22.964], [1.485, 10.113, 12.805], [0.492, 7.51, 17.558], [4.09, 8.486, 15.194], [9.2, 5.858, 22.532], [7.533, 3.406, 19.278], [0.452, 8.442, 21.432], [2.203, 4.604, 20.954], [9.127, 3.837, 13.796], [2.505, 4.866, 19.009], [7.245, 4.64, 15.383], [9.162, 3.72, 17.141], [7.293, 0.714, 18.65], [9.351, 1.182, 17.397], [3.84, 2.38, 18.016], [4.329, 2.015, 13.569], [5.421, 9.292, 17.024], [0.016, 0.381, 13.309], [3.801, 3.531, 19.408], [2.099, 5.83, 13.553], [5.29, 9.794, 15.282], [7.542, 2.301, 17.461], [3.314, 3.137, 14.477], [9.099, 8.338, 15.348], [10.01, 1.316, 11.921], [2.742, 9.864, 11.434], [4.599, 0.629, 14.513], [5.478, 6.252, 14.082], [7.302, 5.859, 19.03]]}, "structure_after_r2SCAN": {"cell_angstrom": [10.5, 10.5, 28.0], "elements": "O O O O Si O O Si O Si O Si O O O O O Si Si O O Si Si Si O Si O O O Si O O O Si Si O O O Si O Si O O Si O Si O O Si O O O O O Si O O O O O O Si O Si Si O O O Si O O Si O O Hf O O O O O Hf O Hf Hf O O O Hf Hf O Hf Hf O O Hf Hf O O O O O O O O O Hf O O Hf Hf O O O O O O O Hf O O O Hf Hf Hf O Hf Hf O O O Hf O O O Hf O O O Hf O Hf O Hf O O Al O O O O Al Al O Al O O Al Zr O Al O Zr O O O", "tags": "111010101100111010101010011111110101000001110000000000011001110011110001112212122212112122222111111122121221212212112121112111222212211221112122111111111111111111111", "positions_angstrom": [[3.197, 5.11, 11.349], [7.689, 8.354, 9.405], [0.087, 2.129, 14.408], [5.884, 2.443, 5.307], [0.072, 3.606, 13.788], [0.564, 1.267, 5.222], [5.368, 3.696, 17.215], [8.22, 1.629, 8.107], [8.945, 6.124, 9.24], [4.208, 5.05, 10.094], [4.979, 0.571, 7.073], [3.121, 4.092, 7.49], [7.47, 1.485, 12.747], [0.614, 1.761, 9.58], [1.807, 9.877, 9.718], [8.508, 2.124, 5.068], [7.442, 9.536, 11.788], [9.2, 8.319, 5.684], [1.673, 8.498, 8.846], [8.0, 7.351, 5.078], [5.573, 1.02, 9.629], [5.835, 0.018, 8.326], [8.474, 8.964, 10.704], [1.862, 1.843, 8.584], [3.276, 1.653, 5.438], [4.485, 7.629, 8.902], [8.541, 1.998, 9.631], [3.218, 4.943, 8.828], [0.533, 5.697, 11.064], [1.744, 5.26, 12.05], [7.784, 7.496, 14.934], [0.439, 7.685, 9.416], [7.012, 6.582, 7.355], [10.052, 6.716, 10.306], [3.934, 6.487, 5.977], [3.0, 7.785, 9.458], [9.583, 1.3, 7.304], [5.411, 6.386, 5.283], [4.66, 1.943, 6.257], [0.157, 7.94, 5.035], [6.974, 6.236, 5.754], [9.138, 10.099, 13.788], [3.154, 1.846, 9.543], [6.39, 6.591, 15.068], [1.915, 0.639, 7.493], [9.534, 1.0, 5.701], [1.792, 3.168, 7.622], [2.84, 7.321, 5.118], [8.152, 7.243, 8.316], [7.395, 0.229, 7.919], [2.162, 9.77, 5.232], [4.149, 7.168, 7.419], [7.429, 4.682, 5.436], [3.195, 5.057, 6.202], [1.643, 8.293, 5.615], [3.632, 8.825, 12.048], [5.103, 6.409, 9.833], [9.048, 9.944, 5.433], [7.467, 2.858, 7.349], [9.274, 7.696, 11.359], [5.055, 3.655, 10.18], [7.586, 10.45, 13.136], [4.41, 3.12, 7.346], [1.981, 0.748, 5.847], [4.576, 2.112, 10.307], [1.18, 3.849, 12.632], [5.29, 9.047, 8.762], [9.486, 10.143, 10.232], [7.337, 3.072, 5.741], [9.196, 7.953, 7.287], [1.437, 8.235, 7.212], [9.792, 1.248, 10.37], [2.152, 9.268, 17.068], [10.322, 7.626, 15.121], [2.114, 1.203, 22.232], [0.362, 7.602, 22.656], [4.062, 1.663, 11.815], [2.118, 10.45, 20.647], [7.423, 9.393, 19.026], [5.615, 10.457, 20.644], [9.113, 1.204, 22.23], [5.614, 7.93, 20.845], [9.072, 10.595, 18.433], [5.614, 1.207, 22.228], [0.455, 4.643, 15.057], [2.37, 4.354, 17.159], [5.614, 2.68, 20.838], [7.305, 3.248, 13.677], [7.365, 9.044, 21.128], [7.365, 5.161, 22.601], [5.614, 6.456, 22.233], [0.366, 3.789, 21.13], [3.866, 5.16, 22.604], [0.477, 1.182, 18.765], [9.183, 5.853, 15.395], [2.407, 5.062, 15.308], [9.319, 9.516, 16.694], [1.216, 6.584, 18.198], [9.316, 6.741, 17.182], [7.077, 2.294, 15.31], [0.364, 5.159, 22.601], [9.115, 7.925, 20.835], [0.156, 9.165, 18.939], [7.367, 7.604, 22.655], [5.602, 6.79, 16.471], [7.365, 3.794, 21.127], [2.114, 7.922, 20.842], [6.667, 9.891, 14.304], [3.863, 9.042, 21.132], [8.899, 5.414, 18.621], [7.365, 10.411, 22.603], [0.363, 10.409, 22.598], [0.232, 4.031, 18.984], [2.114, 2.672, 20.84], [4.149, 1.359, 18.54], [3.925, 9.263, 18.937], [3.862, 7.602, 22.66], [5.584, 5.398, 18.471], [9.116, 2.675, 20.84], [5.601, 3.617, 12.969], [2.263, 1.898, 17.172], [0.428, 2.752, 17.496], [3.864, 3.793, 21.129], [3.964, 8.157, 17.003], [3.894, 6.547, 18.385], [2.324, 10.763, 18.488], [2.114, 6.453, 22.233], [5.614, 5.208, 20.646], [3.864, 2.352, 22.656], [3.866, 10.411, 22.605], [3.639, 7.632, 13.649], [7.363, 2.354, 22.653], [9.112, 10.453, 20.645], [2.986, 6.913, 15.62], [5.716, 10.473, 18.608], [9.115, 5.202, 20.644], [0.364, 2.35, 22.659], [1.427, 10.472, 12.851], [0.434, 8.085, 17.259], [3.972, 9.032, 14.923], [9.114, 6.455, 22.227], [7.417, 3.975, 18.963], [0.365, 9.039, 21.127], [2.117, 5.201, 20.648], [9.126, 4.281, 13.496], [2.446, 5.445, 18.744], [7.195, 5.154, 15.039], [9.032, 4.279, 16.837], [7.165, 1.29, 18.314], [9.244, 1.751, 17.14], [3.744, 2.938, 17.698], [4.317, 2.572, 13.503], [5.357, 9.74, 16.775], [-0.039, 0.766, 13.307], [3.749, 4.092, 19.101], [2.064, 6.254, 13.296], [5.165, 10.317, 15.085], [7.425, 2.866, 17.129], [3.306, 3.734, 14.33], [8.974, 8.828, 15.116], [9.962, 1.634, 11.894], [2.714, 10.4, 11.458], [4.481, 1.254, 14.549], [5.388, 6.772, 13.808], [7.212, 6.434, 18.701]]}, "run_times": ["melt and quench of 2 cells with the learned potential PET-MAD, 64 runs (165 atoms): 2,112 to 6,407 s each on 4 vCPUs (AMD EPYC, Intel Xeon).", "r²SCAN relaxation, 128 runs (165 atoms): 99 to 1,020 s each on 16 vCPUs (AMD EPYC, Intel Xeon).", "HSE06 single point, 3 runs (165 atoms): 383 to 416 s each on 16 vCPUs (AMD EPYC)."]}